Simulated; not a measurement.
{"formula": "BiIn3Te6", "space_group": "P2_1/m", "property": "point defect", "of": {"defect": "Mg on In's site", "site": ["In", "2e", 0.4576, 0.25, 0.6641]}, "method": {"name": "r²SCAN+rVV10 supercell at one k-point, searched from several starting structures in PBEsol, corrected for its size, and set against HSE06's band edges", "program": "VASP 6.6.1, with our DFT code for the band edges and the permittivity, and pydefect 0.10.1 for the correction", "known_error": "Twenty-four acceptors' levels were 0.26 eV from measured ones on average, and mostly too deep; formation energies were 0.5 eV off for Schottky and Frenkel pairs, nearly all in halides, and a like calculation of neutral oxygen vacancies was 0.8 eV off; those tests had no host whose gap r²SCAN closes."}, "notes": ["Only the nearest neighbours are listed, so longer bonds may be left out.", "The remaining notes are on the crystal's structure and ground state.", "Without spin–orbit coupling, the gap in r²SCAN+rVV10 of a compound of Pb, Bi or Po can be far wider than the real one, as it is in PbTe and Bi₂Te₃."], "caution": "Some of these results are doubtful; see the notes after them.", "structure": {"cell": {"a": 12.458, "b": 4.265, "c": 13.889, "beta": 116.92}, "sites": [["Bi", "2e", 0.2268, 0.25, 0.2398], ["In", "2e", 0.2086, 0.25, 0.9373], ["In", "2e", 0.4576, 0.25, 0.6641], ["In", "2e", 0.8454, 0.25, 0.3108], ["Te", "2e", 0.0066, 0.25, 0.7225], ["Te", "2e", 0.2067, 0.25, 0.5665], ["Te", "2e", 0.4352, 0.25, 0.1875], ["Te", "2e", 0.6366, 0.25, 0.5903], ["Te", "2e", 0.6503, 0.25, 0.1016], ["Te", "2e", 0.8723, 0.25, 0.961]], "relaxed_in": "r²SCAN+rVV10", "starting_structure": "a calculated one from the Alexandria database"}, "values": {"host_band_gap_eV": 0.24, "stable_charges": [0, -1], "further_charges_may_be_stable": true, "transition_levels": [{"charges": "0/-1", "above_valence_band_eV": null, "below_conduction_band_eV": null}], "formation_energy_with_fermi_level_at_valence_band_top_eV": {"0": null, "-1": 0.17}, "formation_energy_with_fermi_level_in_mid_gap_eV": 0.05, "growth_for_these_energies": {"favours_the_defect": "most", "chemical_potentials_from_elements_at_0_K_eV": {"Mg": -2.13, "In": -1.03}, "in_equilibrium_with": ["the phases into which the crystal would decompose, in its place", "solid In₂Te₃ from our own calculations", "solid In₂Te₅ from the Materials Project", "solid MgIn₂Te₄ from the Materials Project"]}}, "ground_state": {"method": "r²SCAN+rVV10", "program": "our DFT code", "energy_above_hull_meV_per_atom": 69, "magnetic_order": "none"}, "notes_on_the_results": {"notes": ["Charges from +1 to −1 were calculated, in a supercell of 60 atoms whose images lie 12.5 Å apart. There, at one mean-value k-point, away from Γ, VASP relaxed ten defect structures with PBEsol, and then, with r²SCAN+rVV10, the best at each charge that the defect held. A relaxation stops, often at its first step in the second functional, once it is predicted to gain under 4 meV more in the first or 8 meV in the second, and that gain is counted. One that runs out of steps may have up to 50 meV left. The size correction (after Kumagai and Oba) uses a static permittivity of 19 to 107 by axis, from our DFT code's perturbation theory with r²SCAN. That functional gives this crystal a direct gap of only 0.51 eV, so the permittivity is a rough one, from a coarse k-mesh that avoids the points of high symmetry. Of three sites it is on the one that is lowest at a charge of −1, by 0.12 and 0.17 eV in PBEsol. Its other charges were started only there, and on another site its levels may differ.", "Aligned by the mean electrostatic potential, HSE06's valence-band top lies 0.12 eV below r²SCAN+rVV10's, and its conduction-band bottom 0.07 eV above r²SCAN+rVV10's, whose gap is 0.05 eV with the supercell's settings. Spin–orbit coupling is left out, and may narrow that gap by up to about 1 eV. Unless it is said below, a deep level stays put while those edges move, so its depth changes by that edge's shift.", "The level (0/−1) isn't settled: at a charge of 0, not every starting structure settled in the search for a distortion that traps its hole. It isn't known whether the defect can turn positive.", "At a charge of −1, it has 4 Te at 2.83 to 2.87 Å, where In had 4 Te at 2.79 to 2.84 Å, and lies 0.3 Å off the site.", "These energies put the crystal 69 meV per atom above its competing phases of other formulas, so it is taken as level with them, which narrows the chemical potentials' range or fixes them.", "These further numbers aren't settled. With a calculated band mass of 0.4 free-electron masses, a hydrogen-like model would bind the hole at a charge of 0 by under 0.01 eV.", "These numbers aren't settled, and are only for information. With the Fermi level at the valence-band top, the formation energy came out at 0.17 eV or less at a charge of 0. A bound isn't a run's energy, but that of the next charge with a weakly bound carrier added.", "With the Fermi level less than 0.07 eV below the conduction-band bottom its energy is below zero, so it would form until it had pushed the Fermi level back. No growth is in equilibrium with so unstable a crystal. Its own atoms' chemical potentials are on average 0.07 eV higher than those that are used, and one element's may be many times that, which would shift the formation energies, but not the levels.", "The remaining notes are on the crystal's structure and ground state.", "Spin–orbit coupling takes the ground state's density of states at the Fermi level from 0.00 to 0.02 per eV per atom."]}, "run_times": {"this_property": ["Our DFT code, r²SCAN single point (20 atoms, 18 k-points): 22 s on 4 vCPUs (AMD EPYC).", "Our DFT code, r²SCAN single point (20 atoms, 70 k-points): 16 s on 16 vCPUs (AMD EPYC).", "Our DFT code, r²SCAN single point with band energies, 4 runs (20 atoms, 40 k-points): from 16 s (bands at 15 k-points) to 37 s (bands at 83 k-points) on 16 vCPUs (AMD EPYC), summing to 91 s.", "Our DFT code, HSE06 single point with band energies, 5 runs (20 atoms, 18 k-points): from 5.8 min (bands at 10 k-points) to 11 min (bands at 6 k-points) on 32 vCPUs, summing to 41 min.", "Our DFT code, r²SCAN single point with band energies (20 atoms, 48 k-points, bands at 4 k-points): 16 s on 16 vCPUs (AMD EPYC).", "Our DFT code, r²SCAN DFPT permittivity and Born charges with their ground state (20 atoms, 15 k-points): 6.9 min on 16 vCPUs (AMD EPYC).", "Our DFT code, r²SCAN DFPT Γ-point phonons with their ground state (20 atoms, 15 k-points): 40 min on 16 vCPUs (AMD EPYC).", "pydefect, finite-size charge corrections, 10 runs: 2 to 3 s each on 4 vCPUs (AMD EPYC), summing to 27 s.", "Its runs, timed or not, include those on the perfect crystal, and any on an element, but not those behind its hull of competing phases."]}}